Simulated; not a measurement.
{"formula": "ScNbSi2O8", "space_group": "I-4m2", "property": "Seebeck coefficient against doping and temperature", "of": {"carriers": "holes"}, "method": {"name": "Boltzmann equation at a constant relaxation time, on r²SCAN's bands with spin–orbit coupling", "program": "The DFT code and BoltzTraP2 26.3.1", "known_error": "In our only tests with gaps over 1 eV in r²SCAN, on three oxides and TiCoSb, whose gaps reach 2.2 eV, it fell short of all 14 measured coefficients, typically by a third."}, "notes": ["BoltzTraP2 interpolated the bands from 140 k-points that symmetry leaves distinct, and misses further points near the edges by about 1 meV.", "Each mass is that of one parabolic band with as many holes and the same conductivity or Seebeck coefficient.", "The values without an axis are for grains of all orientations side by side.", "While one sign of carrier conducts, the coefficient depends on how the relaxation time changes with energy, and not on its length. The second set of values has scattering in proportion to the density of states, which in doped crystals missed measurements by more, nearly always falling short, and sometimes had the wrong sign.", "Doping only moves the Fermi level in the static crystal's bands, which is crude at 10²¹ per cm³. Phonon drag and polarons are left out, and whether the crystal can be so doped or so heated isn't calculated.", "The remaining notes are on the crystal's structure and ground state.", "In a wide-gap oxide of Ti, V, Nb, Ta, Mo or W, the gap in r²SCAN is typically 0 to 15% below the measured edge of absorption, by our tests."], "caution": "Some of these results are doubtful; see the notes after them.", "structure": {"cell": {"a": 6.491, "c": 5.913}, "sites": [["Sc", "2a", 0, 0, 0], ["Nb", "2c", 0, 0.5, 0.25], ["Si", "2b", 0, 0, 0.5], ["Si", "2d", 0, 0.5, 0.75], ["O", "8i", 0.1924, 0, 0.6754], ["O", "8i", 0.3184, 0, 0.0621]], "relaxed_in": "r²SCAN", "starting_structure": "a calculated one from the Alexandria database"}, "values": {"net_doping_per_cm3": [1e+18, 1e+19, 1e+20, 1e+21], "seebeck_coefficient_microvolt_per_K": {"300 K": [639, 441, 246, 87], "600 K": [736, 538, 342, 166], "900 K": [804, 606, 409, 225]}, "seebeck_coefficient_with_scattering_by_density_of_states_microvolt_per_K": {"300 K": [598, 400, 207, 46], "600 K": [674, 476, 279, 96], "900 K": [727, 529, 331, 144]}, "seebeck_coefficient_by_axis_microvolt_per_K": {"a": {"300 K": [633, 435, 240, 80], "600 K": [723, 525, 329, 152], "900 K": [787, 589, 392, 207]}, "c": {"300 K": [680, 482, 285, 116], "600 K": [788, 590, 393, 211], "900 K": [857, 658, 461, 270]}}, "conductivity_over_relaxation_time_1e18_per_ohm_m_s": {"300 K": [0.011, 0.11, 1.1, 11], "600 K": [0.01, 0.1, 1.0, 9.7], "900 K": [0.0094, 0.094, 0.93, 8.9]}, "conductivity_over_relaxation_time_by_axis_1e18_per_ohm_m_s": {"a": {"300 K": [0.015, 0.15, 1.5, 13], "600 K": [0.013, 0.13, 1.3, 11], "900 K": [0.011, 0.11, 1.0, 9.6]}, "c": {"300 K": [0.0045, 0.046, 0.48, 6.4], "600 K": [0.006, 0.06, 0.62, 6.9], "900 K": [0.007, 0.07, 0.7, 7.4]}}, "fermi_level_below_the_valence_band_top_eV": {"300 K": [-0.13, -0.07, -0.01, 0.1], "600 K": [-0.32, -0.2, -0.07, 0.08], "900 K": [-0.53, -0.35, -0.17, 0.03]}, "conductivity_mass_in_electron_masses": {"300 K": [2.5, 2.5, 2.5, 2.7], "600 K": [2.7, 2.7, 2.7, 2.9], "900 K": [3.0, 3.0, 3.0, 3.2]}, "seebeck_mass_in_electron_masses": {"300 K": [3.1, 3.1, 3.1, 3.1], "600 K": [3.3, 3.3, 3.3, 3.5], "900 K": [3.7, 3.7, 3.7, 3.9]}, "highest_power_factor_over_relaxation_time_1e10_W_per_m_K2_s": {"300 K": 8.7, "600 K": 27, "900 K": 45}, "doping_at_that_power_factor_per_cm3": {"300 K": 4e+20, "600 K": 1e+21, "900 K": 1e+21}, "seebeck_coefficient_at_that_power_factor_microvolt_per_K": {"300 K": 143, "600 K": 166, "900 K": 225}, "gap_of_these_bands_eV": 3.35}, "ground_state": {"method": "r²SCAN", "program": "dft", "energy_above_hull_meV_per_atom": 44, "magnetic_order": "none"}, "notes_on_the_results": {"notes": ["The bands have a gap of 3.35 eV, against a gap of 3.35 eV without spin–orbit coupling.", "Within 0.3 eV of their top, the valence bands have maxima at Γ (one valley) and at the zone-boundary point k = (0.5, 0, 0.5) (4 valleys, 0.27 eV lower). Here k is in the reciprocal axes of the conventional cell. Valleys with a barrier of under 15 meV between them count as one.", "The highest power factor is sought among the dopings of 10¹⁷ to 10²¹ per cm³ that give the coefficient the carriers' own sign, and leave the Fermi level within 0.5 eV of the gap. At 600 and 900 K it is still rising at one of those limits."]}, "run_times": {"this_property": ["r²SCAN+SOC single point with band energies, 2 runs (12 atoms, 72 k-points): 15 s (bands at 140 k-points) and 16 s (bands at 40 k-points) on 16 vCPUs (Intel Xeon).", "BoltzTraP2, band interpolation and Boltzmann transport (12 atoms, 20 bands, 140 irreducible k-points): 10 s on 4 vCPUs (AMD EPYC).", "BoltzTraP2, band interpolation and search for valleys (12 atoms, 20 bands, 140 irreducible k-points): 3 s on 4 vCPUs (AMD EPYC).", "Together these used 9.1 vCPU-minutes."]}}